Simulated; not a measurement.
{"formula": "Ba2Yb(BO3)2Cl", "space_group": "P2_1/m", "property": "surface energy and band edges", "of": {"face": "(0 0 1)", "termination": "Ba, with Cl at 0.12 Å beneath it as cut"}, "method": {"name": "r²SCAN on a slab, with HSE06 for the band edges that are marked so", "program": "dft", "known_error": "Magnets with a gap are untested, and on ten faces of other crystals ionisation energies were on average 0.8 eV too low in r²SCAN and 0.4 eV off in HSE06, and up to 1.7 and 1.1 too low."}, "notes": ["The slab was started in the crystal's magnetic order, and no other was tried at the face.", "Its f electrons can settle in other orbitals than the crystal's, which isn't checked directly. In our tests that moved a metal's surface energy by about 0.1 J/m², and made an oxide's far too high.", "The moments are sizes, for each element's outermost atoms, however deep those lie. Each is within a sphere whose radius is about 0.4 of its atom's shortest bond, so a change in that bond at the face changes the value by that alone.", "The cut breaks 11.9 Ba–Cl (3.38 Å) and 5.9 Ba–O (2.75 Å) bonds per nm², for the two new faces together.", "The slab's atoms weren't shaken in DFT, so any distortion that orders the orbitals at the face may have been missed. In our tests with a U on six faces whose ions have a choice of orbitals, shaking lowered two surface energies, by 12 and 23%.", "The slab is bare and stoichiometric. A learned potential (PET-OMat) chose its cut and starting positions, from which r²SCAN relaxed it, with its middle held. A reconstruction may have been missed.", "The remaining notes are on the crystal's structure and ground state.", "r²SCAN binds trivalent Yb too weakly, by about 0.6 eV for each Yb atom beyond its usual error, and divalent YbCl₂ by 0.4, in our tests against measurement. It also puts Yb's filled 4f levels too high, which narrows the gap of a compound of divalent Yb or closes it.", "Beside the open 4f shell of trivalent Ce, Eu or Yb, the gap in r²SCAN usually opens at the 4f levels, and was 4 to 8 times too narrow in our tests on five oxides.", "With spin–orbit coupling a gap in r²SCAN is usually too narrow, so it needn't be nearer the real one than the gap without.", "r²SCAN can choose the wrong magnetic order, or give one to a crystal that really has none."], "caution": "The crystal's structure or ground state is in some doubt; see the notes after the results.", "structure": {"cell": {"a": 6.399, "b": 5.275, "c": 11.246, "beta": 96.25}, "sites": [["Ba", "2e", 0.0915, 0.25, 0.2042], ["Ba", "2e", 0.3441, 0.25, 0.5767], ["Yb", "2e", 0.3477, 0.25, 0.9145], ["B", "2e", 0.6231, 0.25, 0.2715], ["B", "2e", 0.7885, 0.25, 0.9287], ["O", "2e", 0.4769, 0.25, 0.3522], ["O", "2e", 0.9938, 0.25, 0.91], ["O", "4f", 0.2917, 0.5263, 0.7657], ["O", "4f", 0.3276, 0.5297, 0.0653], ["Cl", "2e", 0.8517, 0.25, 0.5873]], "relaxed_in": "r²SCAN", "starting_structure": "a measured one from the Crystallography Open Database", "slab": {"atoms": 48, "thickness_A": 22.4, "surface_cell": {"a": 5.27, "b": 6.4, "gamma": 90.0}}}, "values": {"surface_energy_J_per_m2": 0.36, "ionisation_energy_eV": 4.54, "electron_affinity_eV": 3.61, "ionisation_energy_hse06_eV": 5.54, "electron_affinity_hse06_eV": 0.93, "gap_at_face_eV": 0.93, "tensile_surface_stress_averaged_over_directions_N_per_m": 0.8, "outer_atoms_move_out_from_slab_middle_A": {"Ba": -0.16}, "moment_within_spheres_of_topmost_atoms_μB": {"Yb": 0.93}, "their_moment_within_spheres_in_the_crystal_μB": {"Yb": 0.93}}, "ground_state": {"method": "r²SCAN", "program": "dft", "energy_above_hull_meV_per_atom": 0, "magnetic_order": "ferromagnetic", "kind_of_order_is_decided_in_this_method": false}, "notes_on_the_results": {"notes": ["The values leave out spin–orbit coupling, which takes the crystal's gap from 0.93 to 0.78 eV, and can move both band edges.", "The remaining notes are on the crystal's structure and ground state.", "The magnetic order is undecided, since the lowest states are too close to rank with confidence.", "The gap depends on the order: in r²SCAN and on the same k-points, another state, with opposed spins and no net moment, has a gap that is 0.15 eV wider."]}, "run_times": {"this_property": ["The learned potential PET-OMat, first guess at the structure, which DFT may not use (24 atoms): 19 s on 4 vCPUs (AMD EPYC).", "The learned potential PET-OMat, screening and relaxations of candidate slabs, 3 runs (at most 96 atoms): from 4.2 min (1 face) to 18 min (13 faces) on 16 vCPUs (AMD EPYC), summing to 27 min.", "r²SCAN relaxation in a fixed cell, 8 runs (spin-polarised, cell with vacuum): from 36 s (24 atoms, 20 k-points, 6 steps) to 2.6 min (72 atoms, 10 k-points, 8 steps) on 16 vCPUs (AMD EPYC), summing to 14 min.", "r²SCAN single point, 14 runs (spin-polarised): from 14 s (24 atoms, 12 k-points, cell with vacuum) to 2.9 min (72 atoms, 18 k-points, cell with vacuum) on 16 vCPUs (AMD EPYC), summing to 15 min.", "r²SCAN single point with band energies, 5 runs (spin-polarised): from 21 s (24 atoms, 64 k-points, bands at 1 k-point) to 4.9 min (72 atoms, 18 k-points, bands at 18 k-points, cell with vacuum) on 16 vCPUs (AMD EPYC), summing to 12 min.", "r²SCAN single point with band energies (24 atoms, 24 k-points, bands at 1 k-point, spin-polarised): 30 s on 4 vCPUs (AMD EPYC).", "HSE06 single point with band energies (24 atoms, 24 k-points, bands at 3 k-points, spin-polarised): 12 min on 16 vCPUs (AMD EPYC).", "HSE06 single point (24 atoms, 12 k-points, spin-polarised, cell with vacuum): 31 min on 16 vCPUs (AMD EPYC).", "HSE06 single point, unfinished, 2 runs (48 atoms, 8 k-points, spin-polarised, cell with vacuum): 5.0 to 6.7 h each on 16 vCPUs (AMD EPYC).", "HSE06 single point, with its SCF unconverged (48 atoms, 8 k-points, spin-polarised, cell with vacuum): 17 min on 16 vCPUs (AMD EPYC).", "Together these used 221 vCPU-hours.", "These runs were for 4 cuts of its faces together."]}}